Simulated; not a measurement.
{"formula": "PtSeS", "space_group": "P2_1/m", "property": "lattice thermal conductivity", "of": {"temperature_K": 600}, "method": {"name": "the phonons' Boltzmann equation with three-phonon, four-phonon and isotope scattering, and wave-like tunnelling between branches, on forces from r²SCAN+rVV10", "program": "The DFT code, phono3py 4.13 and FourPhonon 1.3, with our own scripts for the force constants", "known_error": "In our test of r²SCAN+rVV10 near 300 K on 14 crystals of layers or chains, and none of molecules, it was typically a factor of 1.4 from the measured value, and mostly too high."}, "notes": ["Se and S are ordered here on sites with like surroundings, over which a real sample may mix them at random. The conductivity is the ordered model's. Scattering by disorder is left out, so the disordered alloy's may be several times lower, above all where it mixes unlike masses.", "The conductivity is a mean over directions, for the perfect lattice as it is at 0 K, whether or not that survives to this temperature.", "The force constants were fitted to the forces in 244 randomly displaced supercells, with Born charges found by perturbation theory with r²SCAN.", "Across weak bonds the value is the least sure: in three layered crystals, other random supercells moved it by 11 to 24%, and the ratio of the best direction to the worst by up to 37%.", "The strongest bonds set the cubic forces' share, which says little of a loosely held atom.", "The carriers' medians are weighted by the heat that each mode carries, and that of the free path needn't be the product of the other two. These medians follow whichever modes still carry the heat, so more scattering can raise them.", "The carriers' speed along a direction is only its part that way, and the figures that name no direction are of the mean.", "Branches are counted from the lowest at each wavevector.", "The phonons' mesh has 2,057 wavevectors, and a listed mode's share of the heat is that of all its equivalent wavevectors together. The modes nearest Γ also stand for the longer waves that the mesh misses, so their shares, and those of the lowest frequencies, depend on the mesh.", "The grains' walls are taken to scatter every phonon. The values by axis within one grain include tunnelling.", "Wavevectors q are in the reciprocal axes of the conventional cell.", "The values leave out spin–orbit coupling."], "caution": "The crystal's structure or ground state is in some doubt; see the notes after the results.", "structure": {"cell": {"a": 5.269, "b": 3.635, "c": 6.298, "beta": 90.3}, "sites": [["Pt", "2e", 0.0029, 0.25, 0.243], ["Se", "2e", 0.2472, 0.25, 0.5858], ["S", "2e", 0.7664, 0.25, 0.9174]], "relaxed_in": "r²SCAN+rVV10", "starting_structure": "a calculated one from the Alexandria database"}, "values": {"conductivity_W_per_m_K": 23, "conductivity_by_axis_W_per_m_K": {"a": 1.4, "b": 36, "c": 31}, "isotopically_pure_conductivity_W_per_m_K": 23, "conductivity_in_100_nm_grains_W_per_m_K": 13, "conductivity_by_axis_within_one_100_nm_grain_W_per_m_K": {"a": 0.81, "b": 21, "c": 19}, "frequency_below_which_heat_is_carried_in_100_nm_grains_cm-1": {"50%": 81, "90%": 136}, "percent_of_heat_by_the_lowest_three_branches_in_100_nm_grains": 64, "lattice_thermal_diffusivity_mm2_per_s": 11, "isochoric_heat_capacity_MJ_per_m3_K": 2.01, "heat_carriers": {"median_free_path_nm": 58, "median_speed_km_per_s": 2.7, "median_lifetime_ps": 17, "percent_of_heat_capacity_that_carries_half_the_heat": 5.8}, "heat_carriers_along_the_best_direction": {"median_speed_km_per_s": 2.2, "median_lifetime_ps": 17, "percent_of_heat_capacity_that_carries_half_the_heat": 3.8}, "heat_carriers_along_the_worst_direction": {"median_speed_km_per_s": 0.64, "median_lifetime_ps": 22, "percent_of_heat_capacity_that_carries_half_the_heat": 1.0}, "frequency_below_which_heat_is_carried_cm-1": {"50%": 73, "90%": 127}, "percent_of_heat_by_frequency_cm-1": {"0 to 20": 3, "20 to 40": 14, "40 to 60": 20, "60 to 80": 20, "80 to 100": 19, "100 to 120": 11, "120 to 140": 7, "140 to 160": 4, "over 160": 2}, "percent_of_heat_by_branch": {"1": 18, "2": 23, "3": 29, "4": 14, "5": 9, "6": 5, "7 to 18": 1}, "modes_that_carry_the_most_heat": [{"branch": 3, "at": "q = (0, 1/17, 1/11)", "equivalent_wavevectors": 4, "frequency_cm-1": 34, "speed_km_per_s": 4.7, "lifetime_ps": 72, "percent_of_heat": 1.0}, {"branch": 3, "at": "q = (1/11, 1/17, 1/11)", "equivalent_wavevectors": 4, "frequency_cm-1": 34, "speed_km_per_s": 4.4, "lifetime_ps": 71, "percent_of_heat": 0.8}, {"branch": 3, "at": "q = (0, 0, 1/11)", "equivalent_wavevectors": 2, "frequency_cm-1": 23, "speed_km_per_s": 4.8, "lifetime_ps": 88, "percent_of_heat": 0.6}, {"branch": 3, "at": "q = (1/11, 0, −1/11)", "equivalent_wavevectors": 2, "frequency_cm-1": 23, "speed_km_per_s": 4.1, "lifetime_ps": 110, "percent_of_heat": 0.6}, {"branch": 3, "at": "q = (0, 1/17, 0)", "equivalent_wavevectors": 2, "frequency_cm-1": 25, "speed_km_per_s": 4.7, "lifetime_ps": 66, "percent_of_heat": 0.5}, {"branch": 3, "at": "q = (1/11, 0, 0)", "equivalent_wavevectors": 2, "frequency_cm-1": 10, "speed_km_per_s": 1.8, "lifetime_ps": 390, "percent_of_heat": 0.5}, {"branch": 3, "at": "q = (1/11, 1/17, 0)", "equivalent_wavevectors": 4, "frequency_cm-1": 28, "speed_km_per_s": 4.4, "lifetime_ps": 38, "percent_of_heat": 0.5}, {"branch": 3, "at": "q = (0, 1/17, 2/11)", "equivalent_wavevectors": 4, "frequency_cm-1": 52, "speed_km_per_s": 4.5, "lifetime_ps": 46, "percent_of_heat": 0.4}], "heat_capacity_weighted_anharmonic_linewidth_percent_of_frequency": 0.78, "cubic_forces_at_classical_thermal_displacements_percent_of_harmonic": 19, "four_phonon_percent_of_heat_carrying_phonons_scattering": 8, "tunnelling_percent_of_conductivity": 0}, "ground_state": {"method": "r²SCAN+rVV10", "program": "dft", "energy_above_hull_meV_per_atom": 8, "magnetic_order": "none"}, "notes_on_the_results": {"notes": ["The conductivity would be 14% higher without four-phonon scattering, and 25% lower in the relaxation-time approximation.", "Our own correction for the longest sound waves, which phono3py's mesh samples poorly, gives 3% of the conductivity.", "By the fitted force constants, the lowest optical mode at Γ is 101 cm⁻¹, with 74% of its kinetic energy on Pt and 20% on Se; and the lowest mode of the waves that double the cell, at q = (1/2, 0, 0), is 30 cm⁻¹, moving the atoms mostly along b, with 67% of its kinetic energy on Pt and 23% on Se. Under 40 cm⁻¹ the fit can be off by tens of cm⁻¹, and can hide a weak instability. A mode can be low because its atoms are heavy, so these shares needn't show which atom is held most loosely.", "A separate calculation of its harmonic spectrum, by frozen waves, found no imaginary mode at its own wavevectors.", "The remaining notes are on the crystal's structure and ground state.", "In r²SCAN+rVV10, a gap as narrow as this crystal's is often half the real one, or less."]}, "run_times": {"this_property": ["Drawing of randomly displaced supercells: 1 s on 4 vCPUs (Intel Xeon).", "r²SCAN+rVV10 single point, 248 runs: from 9 s (18 atoms, 48 k-points) to 80 s (30 atoms, 80 k-points) on 16 vCPUs, summing to 92 min.", "r²SCAN DFPT permittivity and Born charges with their ground state (6 atoms, 300 k-points, 2,160-point k-mesh for the density and further k-points of its own for the field's response): 4.7 min on 16 vCPUs (Intel Xeon).", "phono3py and FourPhonon, phonon Boltzmann transport with three-phonon scattering and randomly sampled four-phonon processes, after a fit of force constants to given forces (6 atoms, 2,057 three-phonon q-points): 3.9 min on 16 vCPUs (Intel Xeon).", "Together these used 27 vCPU-hours."]}}